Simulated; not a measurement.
{"formula": "PaOI", "space_group": "R-3m", "property": "orbital make-up of the electronic states", "method": {"name": "r²SCAN+rVV10, with Löwdin's projections of the states", "program": "our DFT code", "known_error": "In our tests on 61 crystals, our DFT code and VASP agreed within 0.05 eV on a centre and 1 point on a share nine times in ten, but another choice of orbitals often changes a share by 10 to 60% of itself, and typically moves a centre by 0.1 eV, or by 0.3 for an early metal's d and 0.7 for a metal's p."}, "notes": ["Our DFT code projects the states on free atoms' orbitals, made orthogonal by Löwdin's method, and our own script averages over energy, so counts and shares are approximate.", "A shell's centre is the mean energy of the middle 80% of its filled states, over all its element's atoms, and its marks are the means around their 10% and 90% points. Its count includes its share of the bonds, so a formally empty shell has one too.", "What a shell has below the lowest energy that is counted, as in the 2s bands of N, O and F, is left out, so its count can be short.", "Energies are from the valence-band top, and states are counted down to −12 eV. A shell may have gaps between its marks, so its centre is a mean and needn't be a level. Weight in a distant band can pull a mark far out, and the centre too.", "In reality the 5f states of Pa are much changed by spin–orbit coupling and by correlation, which are left out, so their figures are only a rough guide.", "The shares of the highest filled and the lowest empty state are means over any states that are degenerate with them. Those within 0.3 eV can differ, since a flatter band nearby can outweigh that state.", "The rest of the states lies in shells that aren't named, such as most elements' outer s, or in no orbital, as between the atoms. Most metals' empty p shells aren't projected on, so their neighbours' counts and shares take in part of that weight.", "The d shell of Pa is wide enough to take in part of the neighbours' states, so its weight in the filled states can be too high.", "These states are calculated without spin–orbit coupling, which would split I 5p.", "The remaining notes are on the crystal's structure and ground state.", "Few compounds of Pa have been made, so a missing competing phase is likelier than usual.", "A partly filled 5f shell has several states in r²SCAN, and a calculation can end in one that is up to 0.1 eV per atom above the lowest, with another gap and another ranking of the magnetic orders.", "r²SCAN puts the filled 5f levels of protactinium too high and the empty ones too low, so the real gap may be much wider than r²SCAN's, as it was by 1.5 to 2 eV in our tests of three dioxides.", "r²SCAN+rVV10 can choose the wrong magnetic order, or give one to a crystal that really has none."], "caution": "The crystal's structure or ground state is in some doubt; see the notes after the results.", "structure": {"cell": {"a": 3.97, "c": 32.462}, "sites": [["Pa", "6c", 0, 0, 0.2082], ["O", "6c", 0, 0, 0.1348], ["I", "6c", 0, 0, 0.3871]], "relaxed_in": "r²SCAN+rVV10", "starting_structure": "a calculated one from the Alexandria database"}, "values": {"filled_shells": {"Pa 6d": {"electrons_per_atom": 1.9, "centre_eV": -4.59, "lower_mark_eV": -7.2, "upper_mark_eV": -0.5}, "Pa 5f": {"electrons_per_atom": 1.8, "centre_eV": -1.33, "lower_mark_eV": -6.1, "upper_mark_eV": 0.0}, "O 2p": {"electrons_per_atom": 4.5, "centre_eV": -6.38, "lower_mark_eV": -7.2, "upper_mark_eV": -5.0}, "I 5p": {"electrons_per_atom": 5.1, "centre_eV": -4.05, "lower_mark_eV": -5.4, "upper_mark_eV": -3.0}}, "shares_within_0.3_eV_of_the_valence_band_top_percent": {"Pa 5f": 84, "Pa 6d": 12, "I 5p": 2, "O 2p": 1, "the rest": 1}, "shares_within_0.3_eV_of_the_conduction_band_bottom_percent": {"Pa 5f": 83, "Pa 6d": 11, "I 5p": 3, "O 2p": 1, "the rest": 2}, "shares_of_the_highest_filled_state_percent": {"Pa 5f": 80, "Pa 6d": 15, "O 2p": 2, "I 5p": 2, "the rest": 2}, "shares_of_the_lowest_empty_state_percent": {"Pa 5f": 88, "Pa 6d": 8, "I 5p": 1, "O 2p": 1, "the rest": 2}}, "ground_state": {"method": "r²SCAN+rVV10", "program": "our DFT code", "energy_above_hull_meV_per_atom": 16, "magnetic_order": "antiferromagnetic"}, "notes_on_the_results": {"notes": ["The remaining notes are on the crystal's structure and ground state.", "The ground state's moments on protactinium are the spins alone, without the orbital moments that spin–orbit coupling brings. The real moments on protactinium, and their order, may be quite different, or they may vanish.", "In its magnetic order, a distortion strains the crystal by up to 0.3% and shifts atoms by up to 0.07 Å, which is averaged out in the structure that is given.", "The ground state's band edges weren't searched for again with spin–orbit coupling, so its gap with that may be too wide."]}, "run_times": {"this_property": ["Our DFT code, r²SCAN+rVV10 single point with density of states (24 atoms, 8×8×8 k-mesh, 14×14×14 k-mesh for the density of states, spin-polarised): 35 min on 16 vCPUs (Intel Xeon)."]}}